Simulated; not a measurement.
{"formula": "MnPd6Pt2", "space_group": "C2/m", "property": "Bader charges", "method": {"name": "r²SCAN, with Bader's analysis of the density", "program": "our DFT code", "known_error": "In our tests on over 100 crystals, our DFT code's and VASP's mean charges of an element differed by 0.01 e in the median, and by about 0.3 e at most, in perchlorates, where our DFT code's match a calculation with all the electrons."}, "notes": ["Sites are numbered by element in the order of the structure's list, and are given only where an element's atoms differ by 0.05 e or more.", "A Bader charge is not an oxidation state: in a salt it's usually smaller, and in an alloy it also counts how the atoms share the space.", "Our own script averages the atoms' charges, and gives any maximum of the density on a bond between two like atoms of a non-metal or metalloid to those atoms.", "Electrons between the atoms, as in an electride, count as an atom's unless the density has a maximum there.", "The values leave out spin–orbit coupling.", "The remaining notes are on the crystal's structure and ground state.", "r²SCAN can give a metal moments that are too large, or that the real one lacks, and can choose the wrong order."], "caution": "The crystal's structure or ground state is in some doubt; see the notes after the results.", "values": {"mean_charges_e": {"Mn": 1.04, "Pd": -0.04, "Pt": -0.39}, "charges_of_unlike_sites_e": {"Pd1": -0.02, "Pd2": 0.02, "Pd3": -0.12}, "mean_basin_volumes_Å3": {"Mn": 10.2, "Pd": 14.9, "Pt": 17.5}}, "structure": {"cell": {"a": 8.73, "b": 3.924, "c": 8.251, "beta": 72.06}, "sites": [["Mn", "2a", 0, 0, 0], ["Pd", "4i", -0.002, 0, 0.6712], ["Pd", "4i", 0.3334, 0, 0.5553], ["Pd", "4i", 0.3317, 0, 0.8897], ["Pt", "4i", 0.3374, 0, 0.2191]], "relaxed_in": "r²SCAN", "starting_structure": "a calculated one from the Alexandria database"}, "ground_state": {"method": "r²SCAN", "program": "our DFT code", "energy_above_hull_meV_per_atom": 25, "magnetic_order": "antiferromagnetic", "kind_of_order_is_decided_in_this_method": false}, "notes_on_the_results": {"notes": ["The remaining notes are on the crystal's structure and ground state.", "The crystal's relaxation moved far from the starting structure.", "The magnetic order is undecided, since the lowest states are too close to rank with confidence."]}, "run_times": {"this_property": ["Our DFT code, r²SCAN single point with Bader charges (18 atoms, 360 k-points, spin-polarised): 2.5 min on 16 vCPUs (Intel Xeon)."]}}